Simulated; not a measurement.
{"formula": "Cu2HfTe3", "space_group": "C2/m", "property": "point defect", "of": {"defect": "interstitial H"}, "method": {"name": "r²SCAN supercell at one k-point, searched from several starting structures in PBEsol, corrected for its size, and set against HSE06's band edges", "program": "VASP 6.6.1, with our DFT code for the band edges and the permittivity, and pydefect 0.10.1 for the correction", "known_error": "Hydrogen's levels were 0.07 eV from measured ones on average in eight semiconductors; formation energies were 0.5 eV off for Schottky and Frenkel pairs, nearly all in halides, and a like calculation of neutral oxygen vacancies was 0.8 eV off."}, "notes": ["H₂ is taken as no richer than at 1000 K and 1 bar, and all else is at 0 K.", "The remaining notes are on the crystal's structure and ground state.", "The ground state's two gaps alone don't show whether spin–orbit coupling has inverted the bands.", "r²SCAN puts Cu's and Ag's filled d levels too high, so such a compound's gap is typically 0.6 to 1.1 eV too narrow, and can close."], "caution": "Some of these results are doubtful; see the notes after them.", "structure": {"cell": {"a": 20.421, "b": 4.079, "c": 7.314, "beta": 98.89}, "sites": [["Cu", "4i", 0.0487, 0, 0.1492], ["Cu", "4i", 0.2859, 0, 0.5752], ["Hf", "4i", 0.3535, 0, 0.9469], ["Te", "4i", 0.0807, 0, 0.8226], ["Te", "4i", 0.2496, 0, 0.2176], ["Te", "4i", 0.4152, 0, 0.6389]], "relaxed_in": "r²SCAN", "starting_structure": "a measured one from the Crystallography Open Database"}, "values": {"host_band_gap_eV": 0.55, "stable_charges": [1, 0, -1], "transition_levels": [{"charges": "+1/0", "above_valence_band_eV": 0.14, "below_conduction_band_eV": 0.41}, {"charges": "0/-1", "above_valence_band_eV": 0.16, "below_conduction_band_eV": 0.39}], "formation_energy_with_fermi_level_at_valence_band_top_eV": {"+1": 1.59, "0": 1.73, "-1": 1.89}, "formation_energy_with_fermi_level_in_mid_gap_eV": 1.62, "growth_for_these_energies": {"favours_the_defect": "most", "chemical_potentials_from_elements_at_0_K_eV": {"H": -0.71}, "in_equilibrium_with": ["H₂ gas at 1000 K and 1 bar"]}, "unpaired_electrons": {"+1": 0, "0": 1, "-1": 0}, "capture_of_a_carrier": {"charge_before": 0, "captures": "electron", "zero_phonon_line_eV": 0.39, "relaxation_energy_eV": 0.18, "mean_phonon_energy_meV": 82, "huang_rhys_factor": null, "classical_barrier_to_nonradiative_capture_eV": 0.06, "emission_peak_if_radiative_eV": null, "emission_width_at_300_K_eV": null}}, "ground_state": {"method": "r²SCAN", "program": "our DFT code", "energy_above_hull_meV_per_atom": 0, "magnetic_order": "none"}, "notes_on_the_results": {"notes": ["Charges from +1 to −1 were calculated, in a supercell of 48 atoms whose images lie 11.0 Å apart. There, at one mean-value k-point, away from Γ, VASP relaxed twelve defect structures with PBEsol, and then, with r²SCAN, the best at each charge that the defect held. A relaxation stops, often at its first step in the second functional, once it is predicted to gain under 4 meV more in the first or 8 meV in the second, and that gain is counted. One that runs out of steps may have up to 50 meV left. The size correction (after Kumagai and Oba) uses a static permittivity of 11 to 22 by axis, from our DFT code's perturbation theory with r²SCAN. That functional gives this crystal a direct gap of only 0.42 eV, so the permittivity is a rough one, from a coarse k-mesh that avoids the points of high symmetry.", "Aligned by the mean electrostatic potential, HSE06's valence-band top lies 0.30 eV below r²SCAN's, and its conduction-band bottom 0.03 eV above r²SCAN's, whose gap is 0.21 eV with the supercell's settings. These values leave out spin–orbit coupling, which narrows the ground state's gap by 0.10 eV. Unless it is said below, a deep level stays put while those edges move, so its depth changes by that edge's shift.", "At a charge of +1, it has 2 Cu at 1.62 Å. At a charge of 0, with one unpaired electron, it has 1 Cu at 1.64 Å and 2 Hf at 2.05 Å. At a charge of −1, it has 2 Hf at 1.87 to 1.90 Å and 1 Cu at 1.89 Å.", "At a charge of 0 the defect can capture an electron from the conduction-band bottom, which frees 0.39 eV. The atoms then move, by 3.2 amu^½ Å in mass-weighted distance, and give 0.18 eV to phonons, so the emission peaks at 0.20 eV. Of that relaxation, 0.03 eV is the correction for the cell's size, mostly for the ions' polarisation beyond it. The motion and its forces are only those within the cell. By the forces that set off that motion, the phonons' mean energy is 82 meV, and so the Huang–Rhys factor is 2.2. That makes the band 0.29 eV wide at half its height in the cold, and 0.30 eV at 300 K. The two states' parabolas cross 0.06 eV up, which is the classical barrier to capture without light. Any error in HSE06's gap passes into these energies. Stiff modes rule the phonons' mean energy, and far softer ones the atoms' motion, so that Huang–Rhys factor can't be trusted. By these energies so much of what the capture frees goes to phonons that it would hardly give light, so its peak and width are only for information. In our tests in GaN, this method's emission peaks were 0.15 to 0.9 eV too low.", "The level (+1/0) lies inside r²SCAN's own valence band, and would leave the gap if it moved with that edge to HSE06's. The charge 0 is stable by only 0.01 eV, which is within this method's error, so it may not be stable at all. Only its likeliest places were calculated, so a lower one may have been missed. Only the nearest neighbours are listed, so longer bonds may be left out."]}, "run_times": {"this_property": ["Our DFT code, r²SCAN single point (12 atoms, 36 k-points): 8 s on 4 vCPUs (AMD EPYC 9R45).", "Our DFT code, HSE06 single point with band energies, 3 runs (12 atoms, 64 k-points): from 3.5 min (bands at 3 k-points) to 6.2 min (bands at 10 k-points) on 16 vCPUs (AMD EPYC), summing to 15 min.", "Our DFT code, HSE06 single point (12 atoms, 64 k-points): 3.0 min on 16 vCPUs (AMD EPYC).", "Our DFT code, r²SCAN single point with band energies (12 atoms, 80 k-points, bands at 4 k-points): 13 s on 4 vCPUs (Intel Xeon 6975P-C).", "Our DFT code, r²SCAN DFPT permittivity and Born charges with their ground state (12 atoms, 36 k-points): 3.2 min on 16 vCPUs (AMD EPYC).", "Our DFT code, r²SCAN DFPT Γ-point phonons with their ground state (12 atoms, 36 k-points): 29 min on 16 vCPUs (Intel Xeon).", "pydefect, finite-size charge corrections, 14 runs: 2 to 3 s each on 4 vCPUs, summing to 30 s.", "Its runs, timed or not, include those on the perfect crystal, and any on an element, but not those behind its hull of competing phases."]}}